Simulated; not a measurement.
{"formula": "Ag2ZnSiSe4", "space_group": "I-4", "property": "point defect", "of": {"defect": "Al on Zn's site"}, "method": {"name": "HSE06 supercell at one k-point, with the atoms held where r²SCAN left them after a search in PBEsol, and corrected for its size", "program": "VASP 6.6.1, with our DFT code for the band gap and the permittivities, and pydefect 0.10.1 for the correction", "known_error": "Twenty donors' levels were 0.13 eV from measured ones on average, but the eight deeper than 0.1 eV were 0.3 off and the worst 1.2."}, "notes": ["Charges from +1 to −1 were calculated, in a supercell of 48 atoms whose images lie 10.9 Å apart. There, at one mean-value k-point, away from Γ, VASP relaxed ten defect structures with PBEsol, and then, with r²SCAN, the best at each charge that the defect held. A relaxation stops, often at its first step in the second functional, once it is predicted to gain under 4 meV more in the first or 8 meV in the second, and that gain is counted. One that runs out of steps may have up to 50 meV left. The size correction (after Kumagai and Oba) uses a static permittivity of 9.5 to 10.0 by axis.", "Only the nearest neighbours are listed, so longer bonds may be left out.", "A shallow level's depth isn't the hybrid's own, since the model takes its mass and permittivity from the study in r²SCAN.", "The remaining notes are on the crystal's structure and ground state.", "r²SCAN puts Cu's and Ag's filled d levels too high, so such a compound's gap is typically 0.6 to 1.1 eV too narrow, and can close."], "structure": {"cell": {"a": 5.981, "c": 10.79}, "sites": [["Ag", "2a", 0, 0, 0], ["Ag", "2c", 0, 0.5, 0.25], ["Zn", "2b", 0, 0, 0.5], ["Si", "2d", 0, 0.5, 0.75], ["Se", "8g", 0.2096, 0.2645, 0.6295]], "relaxed_in": "r²SCAN", "starting_structure": "a calculated one, made by putting other elements into a structure from the Materials Project or the Crystallography Open Database and relaxing it with the learned potential PET-OMat"}, "values": {"host_band_gap_eV": 1.97, "stable_charges": [1, 0], "transition_levels": [{"charges": "+1/0", "above_valence_band_eV": 1.95, "below_conduction_band_eV": 0.02, "kind": "shallow donor"}]}, "ground_state": {"method": "r²SCAN", "program": "our DFT code", "energy_above_hull_meV_per_atom": 6, "magnetic_order": "none"}, "notes_on_the_results": {"notes": ["VASP then ran HSE06 on three of the defect's structures and on the perfect cell, with the atoms held. Those are the states that were stable in r²SCAN or might become so, and the hybrid hasn't tested any other charge. The valence-band top is the perfect cell's highest level, moved by r²SCAN's step from its k-point to the true top, and the gap of 2.0 eV is HSE06's by our DFT code.", "As the Fermi level rises through the gap, the defect's charge goes from +1 to 0. (+1/0) is shallow: no deeper state of its electron was found, and a hydrogen-like model with a calculated band mass of 0.15 free-electron masses binds it by roughly 0.022 eV. No negative state was found to be stable in the gap.", "Counting from the valence-band top, the study from r²SCAN's energies, in the same gap, has (+1/0) shallow, about 0.022 eV from the conduction-band bottom by a hydrogen-like model.", "At a charge of +1, it has 4 Se at 2.41 Å, where Zn had 4 Se at 2.45 Å."]}, "run_times": {"this_property": ["Our DFT code, r²SCAN single point (8 atoms, 4×4×4 k-mesh): 10 s on 4 vCPUs (AMD EPYC).", "Our DFT code, HSE06 single point with band energies (8 atoms, 75 k-points, bands at 2 k-points): 57 s on 16 vCPUs (AMD EPYC).", "Our DFT code, r²SCAN single point with band energies (8 atoms, 5×5×5 k-mesh, bands at 4 k-points): 11 s on 4 vCPUs (AMD EPYC).", "Our DFT code, r²SCAN DFPT Γ-point phonons, permittivity and Born charges with their ground state (8 atoms, 128 k-points, further k-points of its own for the field's response): 70 s on 16 vCPUs (AMD EPYC).", "pydefect, finite-size charge corrections, 10 runs: 1 to 3 s each on 4 vCPUs (AMD EPYC), summing to 19 s.", "Its runs, timed or not, include those on the perfect crystal, and the semilocal search for the defect's structures."]}}